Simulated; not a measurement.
{"formula": "Ba5In2Sb6", "space_group": "Pbam", "property": "Bader charges", "method": {"name": "r²SCAN+rVV10, with Bader's analysis of the density", "program": "our DFT code", "known_error": "In our tests on over 100 crystals, our DFT code's and VASP's mean charges of an element differed by 0.01 e in the median, and by about 0.3 e at most, in perchlorates, where our DFT code's match a calculation with all the electrons."}, "notes": ["Sites are numbered by element in the order of the structure's list, and are given only where an element's atoms differ by 0.05 e or more.", "A Bader charge is not an oxidation state: in a salt it's usually smaller, and in an alloy it also counts how the atoms share the space.", "Our own script averages the atoms' charges, and gives any maximum of the density on a bond between two like atoms of a non-metal or metalloid to those atoms.", "The values leave out spin–orbit coupling."], "caution": "The crystal's structure or ground state is in some doubt; see the notes after the results.", "structure": {"cell": {"a": 13.413, "b": 15.351, "c": 4.8}, "sites": [["Ba", "2a", 0, 0, 0], ["Ba", "4g", 0.0872, 0.2517, 0], ["Ba", "4g", 0.1724, 0.5168, 0], ["In", "4h", 0.1733, 0.7108, 0.5], ["Sb", "4g", 0.1631, 0.8169, 0], ["Sb", "4h", 0.0141, 0.4075, 0.5], ["Sb", "4h", 0.1574, 0.0965, 0.5]], "relaxed_in": "r²SCAN+rVV10", "starting_structure": "a calculated one from the Materials Project"}, "values": {"mean_charges_e": {"Ba": 1.3, "In": 0.32, "Sb": -1.19}, "charges_of_unlike_sites_e": {"Sb1": -1.06, "Sb2": -1.06, "Sb3": -1.46}, "mean_basin_volumes_Å3": {"Ba": 29.6, "In": 28.0, "Sb": 48.3}}, "ground_state": {"method": "r²SCAN+rVV10", "program": "our DFT code", "energy_above_hull_meV_per_atom": 0, "magnetic_order": "none"}, "notes_on_the_results": {"notes": ["The remaining notes are on the crystal's structure and ground state.", "The ground state's band edges weren't searched for again with spin–orbit coupling, so its gap with that may be too wide.", "In r²SCAN+rVV10, a gap as narrow as this crystal's is often half the real one, or less."]}, "run_times": {"this_property": ["Our DFT code, r²SCAN+rVV10 single point with Bader charges (26 atoms, 48 k-points): 35 s on 16 vCPUs (AMD EPYC)."]}}